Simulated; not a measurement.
{"formula": "BaPtCuAl", "space_group": "R3m", "property": "optical response and colour of a metal", "method": {"name": "r²SCAN", "program": "dft", "known_error": "In our tests on 21 metals, its reflectance near 633 nm missed the measured one by 4 percentage points in the median, but by 19 to 28 in copper, TiN and AuAl₂, and in an earlier test by 38 in VN."}, "notes": ["The spectrum is that of independent particles, without local fields or spin–orbit coupling. The free electrons' damping isn't calculated, but taken as 0.1 eV. The transitions between bands are smeared by 0.1 eV, and their lifetimes, which would smooth peaks and dips, are left out.", "A reflectance is a flat surface's at normal incidence, and the colour is that of its mirror reflection in daylight. They and ε are means over polarisations. The film is free-standing and has that mean ε, and the sunlight is AM1.5G. The sphere is far smaller than the wavelength, and a value for a range is a mean over photon energy.", "r²SCAN puts the filled d bands of Cu too high, so any transitions from them begin too low, in a true metal by some tenths of an eV.", "The lowest plasmon is taken as the first energy at which ε₁ rises through zero with an ε₂ under 2, or under 5 if that zero is sharp. The strongest peak of energy loss can lie far higher. Over 8 eV ε₁ often grazes zero, so the plasmon can be many eV wide, and another zero could have counted. Its energy hasn't been tested against measurement."], "values": {"unscreened_plasma_energy_of_free_electrons_eV": 4.93, "least_unscreened_plasma_energy_over_polarisations_eV": 2.54, "polarisation_of_plasmon_and_onset": "across c", "lowest_plasmon_eV": 9.8, "interband_onset_eV": null, "reflectance_percent": {"450 nm": 46, "550 nm": 53, "633 nm": 60, "650 nm": 60}, "permittivity_at_633_nm": {"ε1": -6.9, "ε2": 9.5}, "interband_ε2": {"0.5 eV": 38, "0.75 eV": 23, "1 eV": 21, "1.25 eV": 17, "1.5 eV": 13, "2 eV": 8.8, "3 eV": 5.3, "5 eV": 3.9}, "plasmonic_quality_−ε1/ε2_at_633_nm": 0.73, "colour_CIELAB": {"L*": 79, "a*": 3, "b*": 9, "C*": 9}, "sunlight_absorbed_by_an_opaque_piece_percent": 40, "daylight_through_a_10_nm_film_percent": 48, "width_of_hyperbolic_range_eV": 0.0, "absorption_of_a_small_sphere_in_water_um2_per_um3": {"400 to 700 nm": 31, "700 to 1350 nm": 6.1}, "mean_interband_ε2_from_800_to_2500_nm": 20}, "structure": {"cell": {"a": 4.364, "c": 17.084}, "sites": [["Ba", "3a", 0, 0, 0], ["Pt", "3a", 0, 0, 0.1918], ["Cu", "3a", 0, 0, 0.8133], ["Al", "3a", 0, 0, 0.5084]], "relaxed_in": "r²SCAN", "starting_structure": "a calculated one from the Alexandria database"}, "ground_state": {"method": "r²SCAN", "program": "dft", "energy_above_hull_meV_per_atom": 26, "magnetic_order": "none"}, "notes_on_the_results": {"notes": ["The free electrons' plasma energy is 4.93 eV (5.8 across c and 2.5 along c). The plasmon is given for light polarised across c, where the crystal conducts best. That polarisation's ε₁ first rises through zero at 3.87 eV, but with an ε₂ of 5.3 that is too damped to count as a plasmon. The lowest zero that is sharp, or has little loss, is the plasmon at 9.80 eV.", "Up to 8 eV, the mean ε₂ of the transitions between bands has local peaks of 6.6 at 4.2 eV and 4.3 at 7.2 eV. For light polarised across c, the ε₂ of the transitions between bands is already over 1 at 0.3 eV, the lowest energy that is looked at, so no onset is given. A clear window, in which it stays under 1 just above the plasmon, is looked for only where the plasmon lies under 5 eV.", "At 633 nm, by axis, ε is −11 + 9.7i across c and 1.6 + 9.0i along c. Depending on the polarisation, it reflects 71% across c and 37% along c, a contrast of 34 points.", "Between 0.5 and 5 eV, a small sphere of it in water absorbs with its most prominent peak at 3.36 eV, where its cross-section for each volume is 54 μm² per μm³ and ε is −1.6 + 4.5i for the polarisation that absorbs most. By 5 eV that cross-section has risen further, to 106. The sphere's plasmon needs ε₁ near −3.5 and a small ε₂.", "From 0.66 eV to 3.87 eV, ε₁ is negative for one polarisation and positive for another, and that is the widest of several such stretches. But to count as hyperbolic it has to be larger in size than ε₂ in both, and no such range is 0.05 eV wide. Within that stretch it comes nearest at 2.68 eV, where ε is −4.6 + 5.3i across c and 4.2 + 6.2i along c."]}, "run_times": {"this_property": ["r²SCAN single point with independent-particle optics (4 atoms, 700 k-points, 175-point k-mesh for the optics, 63 bands, k·p interpolation between the k-points): 38 s on 4 vCPUs (AMD EPYC)."]}}